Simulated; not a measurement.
{"formula": "KNdS2", "space_group": "R-3m", "property": "lattice thermal conductivity", "of": {"temperature_K": 300}, "method": {"name": "the phonons' Boltzmann equation with three-phonon, four-phonon and isotope scattering, and wave-like tunnelling between branches, on forces from r²SCAN+rVV10", "program": "Our DFT code, phono3py 4.13 and FourPhonon 1.3, with our own scripts for the force constants", "known_error": "In our test of r²SCAN near 300 K on 44 crystals that are bonded in three dimensions, it lay typically 13% above single crystals' measured values and 50% above polycrystals', and one in ten was off by a factor of 2."}, "notes": ["The conductivity is a mean over directions, for the perfect lattice as it is at 0 K, whether or not that survives to this temperature.", "The force constants were fitted to the forces in 108 randomly displaced supercells, with Born charges found by perturbation theory in our DFT code with r²SCAN.", "The strongest bonds set the cubic forces' share, which says little of a loosely held atom.", "The carriers' medians are weighted by the heat that each mode carries, and that of the free path needn't be the product of the other two. These medians follow whichever modes still carry the heat, so more scattering can raise them.", "The carriers' speed along a direction is only its part that way, and the figures that name no direction are of the mean.", "Branches are counted from the lowest at each wavevector.", "The phonons' mesh has 3,969 wavevectors, and a listed mode's share of the heat is that of all its equivalent wavevectors together. The modes nearest Γ also stand for the longer waves that the mesh misses, so their shares, and those of the lowest frequencies, depend on the mesh.", "Tunnelling between branches is in the conductivity, and is left out of the shares of the heat and of the medians.", "The grains' walls are taken to scatter every phonon. The values by axis within one grain have the bulk crystal's tunnelling.", "The 4f levels of Nd, which scatter phonons and hold heat in a real crystal, are left out.", "Wavevectors q are in the reciprocal axes of the conventional cell.", "Our tests of these vibrations against measurement had no crystal with a partly filled 4f shell in the core.", "The remaining notes are on the crystal's structure and ground state.", "Nd is calculated as trivalent, with its 4f electrons held in the core, so their moment and levels are left out. Its PAW file is pslibrary's, regenerated with an added f projector that was set by agreement with VASP.", "The gap in r²SCAN+rVV10 is usually too narrow, but the 4f levels that are left out, above all Pr's and Tb's, can really lie inside a wide gap, and make the real one narrower still."], "caution": "The crystal's structure or ground state is in some doubt; see the notes after the results.", "structure": {"cell": {"a": 4.17, "c": 21.857}, "sites": [["K", "3a", 0, 0, 0], ["Nd", "3b", 0, 0, 0.5], ["S", "6c", 0, 0, 0.237]], "relaxed_in": "r²SCAN+rVV10", "starting_structure": "a measured one from the Crystallography Open Database"}, "values": {"conductivity_W_per_m_K": 4.5, "conductivity_by_axis_W_per_m_K": {"a": 5.4, "b": 5.4, "c": 2.6}, "isotopically_pure_conductivity_W_per_m_K": 4.6, "conductivity_in_100_nm_grains_W_per_m_K": 3.2, "conductivity_by_axis_within_one_100_nm_grain_W_per_m_K": {"a": 4.0, "b": 4.0, "c": 1.5}, "frequency_below_which_heat_is_carried_in_100_nm_grains_cm-1": {"50%": 77, "90%": 137}, "percent_of_heat_by_the_lowest_three_branches_in_100_nm_grains": 78, "lattice_thermal_diffusivity_mm2_per_s": 3.1, "isochoric_heat_capacity_MJ_per_m3_K": 1.42, "heat_carriers": {"median_free_path_nm": 22, "median_speed_km_per_s": 2.3, "median_lifetime_ps": 9.5, "percent_of_heat_capacity_that_carries_half_the_heat": 3.2}, "heat_carriers_along_the_best_direction": {"median_speed_km_per_s": 1.8, "median_lifetime_ps": 9.0, "percent_of_heat_capacity_that_carries_half_the_heat": 2.3}, "heat_carriers_along_the_worst_direction": {"median_speed_km_per_s": 1.6, "median_lifetime_ps": 24, "percent_of_heat_capacity_that_carries_half_the_heat": 0.32}, "frequency_below_which_heat_is_carried_cm-1": {"50%": 65, "90%": 125}, "percent_of_heat_by_frequency_cm-1": {"0 to 20": 9, "20 to 40": 19, "40 to 60": 16, "60 to 80": 19, "80 to 100": 16, "100 to 120": 9, "120 to 140": 5, "140 to 160": 2, "160 to 180": 0, "over 180": 5}, "percent_of_heat_by_branch": {"1": 24, "2": 31, "3": 29, "4": 6, "5": 3, "6": 2, "7 to 12": 5}, "modes_that_carry_the_most_heat": [{"branch": 3, "at": "q = (1/21, 0, 0)", "equivalent_wavevectors": 6, "frequency_cm-1": 22, "speed_km_per_s": 5.1, "lifetime_ps": 45, "percent_of_heat": 2.5}, {"branch": 2, "at": "q = (1/21, 0, 1/3)", "equivalent_wavevectors": 6, "frequency_cm-1": 18, "speed_km_per_s": 2.8, "lifetime_ps": 140, "percent_of_heat": 2.3}, {"branch": 1, "at": "q = (0, 1/21, 1/3)", "equivalent_wavevectors": 6, "frequency_cm-1": 18, "speed_km_per_s": 2.7, "lifetime_ps": 140, "percent_of_heat": 2.2}, {"branch": 3, "at": "q = (0, 0, 1/3)", "equivalent_wavevectors": 2, "frequency_cm-1": 22, "speed_km_per_s": 4.2, "lifetime_ps": 110, "percent_of_heat": 1.9}, {"branch": 1, "at": "q = (1/21, 0, 1/3)", "equivalent_wavevectors": 6, "frequency_cm-1": 17, "speed_km_per_s": 2.4, "lifetime_ps": 130, "percent_of_heat": 1.6}, {"branch": 2, "at": "q = (1/21, 0, 0)", "equivalent_wavevectors": 6, "frequency_cm-1": 13, "speed_km_per_s": 3.1, "lifetime_ps": 65, "percent_of_heat": 1.3}, {"branch": 3, "at": "q = (0, 1/21, 1/3)", "equivalent_wavevectors": 6, "frequency_cm-1": 29, "speed_km_per_s": 4.2, "lifetime_ps": 33, "percent_of_heat": 1.3}, {"branch": 3, "at": "q = (1/21, 1/21, 0)", "equivalent_wavevectors": 6, "frequency_cm-1": 38, "speed_km_per_s": 4.9, "lifetime_ps": 30, "percent_of_heat": 1.3}], "heat_capacity_weighted_anharmonic_linewidth_percent_of_frequency": 1.5, "cubic_forces_at_classical_thermal_displacements_percent_of_harmonic": 21, "four_phonon_percent_of_heat_carrying_phonons_scattering": 8, "tunnelling_percent_of_conductivity": 2}, "ground_state": {"method": "r²SCAN+rVV10", "program": "our DFT code", "energy_above_hull_meV_per_atom": 0, "magnetic_order_without_4f_moments": "none"}, "notes_on_the_results": {"notes": ["The conductivity would be 9% higher without four-phonon scattering, and 1% lower in the relaxation-time approximation.", "Our own correction for the longest sound waves, which phono3py's mesh samples poorly, gives 7% of the conductivity.", "By the fitted force constants, the lowest optical mode at Γ is 103 cm⁻¹, moving the atoms mostly perpendicular to c, with 75% of its kinetic energy on K and 25% on Nd; and the lowest mode of the waves that double the cell, at q = (0, 0, 3/2), is 43 cm⁻¹, moving the atoms mostly perpendicular to c, with 79% of its kinetic energy on Nd and 21% on S.", "A separate calculation of its harmonic spectrum, by frozen waves, found no imaginary mode at its own wavevectors.", "The remaining notes are on the crystal's structure and ground state.", "Learned potentials relaxed some other structures of this formula and put them higher, and DFT didn't calculate them, so one may still be lower."]}, "run_times": {"this_property": ["Drawing of randomly displaced supercells: 1 s on 4 vCPUs (AMD EPYC).", "Our DFT code, r²SCAN+rVV10 single point, 68 runs: from 7 s (24 atoms, 12 k-points) to 20 s (32 atoms, 24 k-points) on 16 vCPUs (AMD EPYC), summing to 12 min.", "Our DFT code, r²SCAN+rVV10 single point, 44 runs: from 9 s (16 atoms, 2×2×2 k-mesh) to 23 s (28 atoms, 8 k-points) on 4 vCPUs (AMD EPYC), summing to 12 min.", "Our DFT code, r²SCAN DFPT permittivity and Born charges with their ground state (4 atoms, 108 k-points, 144-point k-mesh for the field's response in a reduced basis, 400-point k-mesh for the sum of the electric susceptibility): 47 s on 4 vCPUs (AMD EPYC).", "phono3py and FourPhonon, phonon Boltzmann transport with three-phonon scattering and randomly sampled four-phonon processes, after a fit of force constants to given forces (4 atoms, 3,969 three-phonon q-points): 3.7 min on 16 vCPUs (Intel Xeon).", "Together these used 5.0 vCPU-hours."]}}